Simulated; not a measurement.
{"formula": "Ba(SCN)2", "space_group": "C2/c", "property": "band gap under pressure", "method": {"name": "r²SCAN, from cells of slightly less and more volume with the shape and atoms relaxed, at 0 K", "program": "dft", "known_error": "In our tests of r²SCAN on nine mostly stiff crystals without moments, the gap's dE/d ln V was on average 1.0 eV from the measured one and its dE/dP 7 meV per GPa, though a soft crystal's error per GPa can be many times that."}, "notes": ["The remaining notes are on the crystal's structure and ground state.", "The gap in r²SCAN is typically 20 to 30% too narrow, by our tests."], "caution": "Some of these results are doubtful; see the notes after them.", "structure": {"cell": {"a": 10.443, "b": 6.86, "c": 8.541, "beta": 89.56}, "sites": [["Ba", "4e", 0, 0.1036, 0.25], ["C", "8f", 0.1204, 0.356, 0.6073], ["N", "8f", 0.0626, 0.2223, 0.5578], ["S", "8f", 0.2011, 0.4617, 0.1777]], "relaxed_in": "r²SCAN", "starting_structure": "a calculated one from the Materials Project"}, "values": {"gap_slope_with_pressure_meV_per_GPa": -9.7, "gap_slope_with_log_volume_eV": 0.16, "least_direct_gap_slope_with_log_volume_eV": 0.43, "hydrostatic_bulk_modulus_GPa": 16.8}, "ground_state": {"method": "r²SCAN", "program": "dft", "energy_above_hull_meV_per_atom": 135, "band_gap_eV": 4.36, "magnetic_order": "none"}, "notes_on_the_results": {"notes": ["With 2% less and more volume (steps of 0.02 in ln V), and the shape and atoms relaxed, the pressure changes by +0.34 and −0.33 GPa, which is a bulk modulus of 16.8 GPa. Each 1% of volume changes a by 0.38%, b by 0.20% and c by 0.42%, and the angles too.", "The r²SCAN gap changes by −6 meV when squeezed and by +1 meV when stretched, so dE/d ln V is 0.16 eV and dE/dP is −9.7 meV per GPa. The two sides differ, so that slope is rough.", "The least direct gap changes by −12 meV when squeezed and by +6 meV when stretched, so its dE/d ln V is 0.43 eV and its dE/dP is −25.6 meV per GPa. The two sides differ, so that slope is rough.", "A slope of under 1 eV in the volume is within the method's error, so even its sign is unsure."]}, "run_times": {"this_property": ["r²SCAN relaxation in a fixed cell, 9 runs (14 atoms, 144 k-points): from 9 s (3 steps) to 18 s (6 steps) on 16 vCPUs (AMD EPYC), summing to 1.9 min.", "r²SCAN single point with band energies, 3 runs (14 atoms, 36 k-points, bands at 44 k-points): 7 s each on 16 vCPUs, summing to 21 s.", "Together these used 35 vCPU-minutes."]}}